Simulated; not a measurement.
{"material": "amorphous In₉₅Si₅ oxide", "nominal_atomic_percent": {"In": 37.62, "O": 60.4, "Si": 1.98}, "how_its_cells_were_made": "The learned potential PET-MAD-S 1.6 cooled 6 melts of about 101 atoms (starting temperature 3200 to 3300 K) at 70 to 210 K/ps, with its pressure corrected to DFT's, to 45% of their starting temperature, and then to 300 K in a few ps. VASP, in r²SCAN+rVV10 without spin, then relaxed each glass's atoms and volume at 0 K. Springs kept the hot anions from pairing. So fast a quench leaves more disorder than a real glass has, and the composition may really crystallise or unmix.", "cell": "Number 1 of 6. One cell's values scatter about the glass's.", "atoms_in_the_cell": {"In": 38, "O": 61, "Si": 2}, "structure": {"method": "A learned potential's quench, last relaxed in r²SCAN+rVV10 by our DFT code.", "cubic_cell_side_angstrom": 10.954, "positions_angstrom": {"In": [[0.37, 9.2, 1.37], [0.86, 6.15, 2.65], [9.09, 9.01, 3.86], [5.95, 1.78, 1.21], [4.02, 4.69, 2.96], [1.44, 3.91, 4.87], [10.1, 6.22, 5.68], [6.12, 7.9, 0.68], [3.53, 10.12, 10.29], [5.85, 10.18, 3.2], [6.56, 10.88, 9.36], [7.76, 1.42, 4.49], [2.92, 6.36, 0.05], [10.32, 5.87, 10.37], [1.77, 0.82, 6.92], [9.84, 10.45, 7.01], [9.03, 0.76, 1.32], [6.56, 6.56, 3.29], [1.48, 7.97, 8.21], [9.14, 8.81, 9.81], [1.43, 8.85, 5.0], [2.9, 1.1, 3.5], [1.18, 3.24, 0.88], [9.16, 4.16, 2.66], [4.81, 7.4, 8.55], [4.33, 9.83, 6.38], [3.8, 2.23, 9.32], [7.13, 8.68, 6.61], [1.81, 4.57, 8.3], [3.36, 8.53, 2.57], [6.37, 4.8, 0.19], [3.81, 6.51, 5.61], [0.47, 0.38, 9.85], [9.98, 3.12, 7.22], [4.54, 2.53, 5.99], [10.84, 0.96, 4.0], [7.16, 4.34, 5.52], [8.91, 3.0, 10.21]], "O": [[8.01, 2.66, 8.32], [7.26, 0.59, 2.51], [3.09, 8.15, 9.71], [1.87, 7.61, 1.47], [4.62, 6.76, 2.3], [8.14, 5.42, 4.01], [8.08, 9.96, 8.02], [2.38, 4.92, 1.56], [10.47, 4.02, 9.17], [2.4, 9.49, 7.0], [4.66, 0.8, 2.63], [8.77, 7.93, 5.61], [6.14, 2.63, 4.67], [10.92, 9.45, 8.61], [3.35, 3.15, 4.3], [4.76, 9.37, 1.28], [9.51, 7.0, 8.69], [8.75, 2.92, 5.59], [7.17, 8.55, 3.05], [9.91, 10.36, 0.0], [10.71, 1.22, 7.96], [10.73, 4.94, 4.01], [5.03, 9.66, 8.53], [5.62, 1.52, 7.9], [3.49, 0.7, 5.6], [8.88, 10.78, 5.11], [8.55, 5.33, 6.96], [0.48, 4.62, 6.67], [10.57, 1.97, 0.17], [2.4, 3.55, 10.12], [5.71, 3.37, 9.68], [2.98, 2.93, 7.41], [1.31, 6.21, 9.58], [3.21, 6.18, 7.59], [5.21, 7.84, 6.51], [0.71, 7.4, 6.33], [7.93, 3.51, 1.05], [5.38, 5.43, 4.65], [10.14, 7.69, 0.4], [10.65, 4.83, 1.25], [8.0, 5.15, 9.68], [10.11, 10.39, 2.66], [2.43, 5.72, 4.21], [6.96, 7.13, 8.22], [1.74, 10.42, 0.35], [1.28, 2.17, 2.71], [9.34, 2.1, 3.04], [7.2, 9.18, 10.51], [5.89, 3.98, 7.14], [5.15, 3.69, 1.52], [0.43, 10.55, 5.59], [6.12, 10.19, 5.31], [10.93, 7.9, 3.55], [3.49, 8.39, 4.64], [4.82, 0.82, 10.56], [4.99, 6.38, 10.42], [7.26, 6.32, 1.32], [2.0, 10.1, 3.23], [7.58, 1.24, 10.72], [2.44, 0.62, 8.94], [0.72, 2.12, 5.54]], "Si": [[6.41, 2.92, 8.27], [8.19, 6.1, 8.37]]}}, "density": {"method": "The volume that VASP's r²SCAN+rVV10 gave after the learned potential's quench.", "known_error": "It was 4% from the measured density (root mean square) in 45 oxide glasses and dense films.", "g_per_cm3": 6.82}, "thermal_conductivity": {"method": "Calculated by the harmonic theory of Allen and Feldman, in r²SCAN+rVV10 without spin, by our plane-wave PAW DFT code. That relaxed the cell's atoms again at its volume, to 0.003 eV/Å, and found its force constants by perturbation theory, at 500 eV and Γ. They were interpolated to 4×4×4 wavevectors, with the long-ranged forces of the Born charges. A mode's diffusivity sums its couplings to the others by the heat flux, and we gave that sum's delta function a Gaussian's standard deviation of 1 meV, which is four spacings of the lower half of the modes. The modes have Bose–Einstein statistics, and the structure is frozen at every temperature. Anharmonicity, the long free paths of sound waves, any electrons' heat and a film's interfaces are left out.", "known_error": "It usually reads low, and it failed its check on films. For about 55 bulk oxide glasses at room temperature, it gave a median 0.8 of the measured value, and 0.65 to 1.1 for eight in ten. About a quarter of those were measured as diffusivities, which we multiplied by our own heat capacities. For 19 oxide and nitride films the median was 0.8 too, but that range was 0.5 to 1.6, and it predicted the changes between one laboratory's films no better than assuming none. In–Zn and In–Ga–Zn oxides read 0.45 to 0.75, and no oxide of Hf or Zr could be checked. Other temperatures are nearly unchecked, and the cold values can be much lower still, as Si₃N₄'s was at 100 K.", "at_300_k_w_per_m_k": 0.82, "along_x_y_and_z_at_300_k_w_per_m_k": [0.837, 0.801, 0.821], "by_temperature_w_per_m_k": {"100 K": 0.462, "150 K": 0.606, "200 K": 0.706, "250 K": 0.774, "300 K": 0.82, "400 K": 0.875, "500 K": 0.904, "600 K": 0.921}}, "dielectric_response": {"method": "Perturbation theory in r²SCAN+rVV10 by our DFT code, on a shifted 2×2×2 mesh, with the ions' part from the harmonic modes at Γ. One soft mode can dominate that part in a cell.", "known_error": "These weren't themselves checked against measurements. In 356 oxide cells both constants were a median 2% above those of a method in VASP, whose static constant erred by about 25% against measured oxides. That one was 1.6 to 1.8 times too high for five of nine films with much La or Zr, and only 0.4 to 0.6 of the four highest measured constants, those of Nb₂O₅, SrTa₂O₆, LaLuO₃ and a bismuth borate.", "electronic_dielectric_constant": 4.47, "static_dielectric_constant": 19.4, "mean_born_charges_e": {"In": 3.28, "O": -2.15, "Si": 3.22}}, "notes_on_the_results": {"remarks": ["1 of the 6 melts showed Bragg peaks at first, and ended amorphous only when cooled again, faster."]}, "run_times": ["r²SCAN+rVV10 relaxation, perturbation theory with a field and Allen–Feldman sums in our DFT code (101 atoms): 682 s on 16 vCPUs (AMD EPYC)."]}